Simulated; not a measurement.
{"formula": "MnPd3Zn2", "space_group": "P4/mmm", "property": "Bader charges", "method": {"name": "r²SCAN, with Bader's analysis of the density", "program": "our DFT code", "known_error": "In our tests on over 100 crystals, our DFT code's and VASP's mean charges of an element differed by 0.01 e in the median, and by about 0.3 e at most, in perchlorates, where our DFT code's match a calculation with all the electrons."}, "notes": ["Sites are numbered by element in the order of the structure's list, and are given only where an element's atoms differ by 0.05 e or more.", "A Bader charge is not an oxidation state: in a salt it's usually smaller, and in an alloy it also counts how the atoms share the space.", "Our own script averages the atoms' charges, and gives any maximum of the density on a bond between two like atoms of a non-metal or metalloid to those atoms.", "Electrons between the atoms, as in an electride, count as an atom's unless the density has a maximum there.", "The remaining notes are on the crystal's structure and ground state.", "r²SCAN can give a metal moments that are too large, or that the real one lacks, and can choose the wrong order."], "structure": {"cell": {"a": 2.888, "c": 10.215}, "sites": [["Mn", "1a", 0, 0, 0], ["Pd", "1d", 0.5, 0.5, 0.5], ["Pd", "2h", 0.5, 0.5, 0.1751], ["Zn", "2g", 0, 0, 0.337]], "relaxed_in": "r²SCAN", "starting_structure": "a calculated one from the Alexandria database"}, "values": {"mean_charges_e": {"Mn": 0.81, "Pd": -0.58, "Zn": 0.46}, "charges_of_unlike_sites_e": {"Pd1": -0.47, "Pd2": -0.63}, "mean_basin_volumes_Å3": {"Mn": 11.5, "Pd": 17.1, "Zn": 11.2}}, "ground_state": {"method": "r²SCAN", "program": "our DFT code", "energy_above_hull_meV_per_atom": 2, "magnetic_order": "antiferromagnetic"}, "run_times": {"this_property": ["Our DFT code, r²SCAN single point with Bader charges (12 atoms, 576 k-points, spin-polarised): 25 s on 16 vCPUs (AMD EPYC)."]}}